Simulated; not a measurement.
{"formula": "Al2Se3", "space_group": "Cc", "property": "point defect", "of": {"defect": "Al vacancy", "site": ["Al", "4a", 0, 0.0847, 0]}, "method": {"name": "HSE06 supercell at one k-point, with the atoms held where r²SCAN+rVV10 left them after a search in PBEsol, and corrected for its size", "program": "VASP 6.6.1, with our DFT code for the band gap and the permittivities, and pydefect 0.10.1 for the correction"}, "notes": ["Charges from +1 to −3 were calculated, in a supercell of 50 atoms whose images lie 10.8 Å apart. There, at one mean-value k-point, away from Γ, VASP relaxed 39 defect structures with PBEsol, and then, with r²SCAN+rVV10, the best at each charge that the defect held. A relaxation stops, often at its first step in the second functional, once it is predicted to gain under 4 meV more in the first or 8 meV in the second, and that gain is counted. One that runs out of steps may have up to 50 meV left. The size correction (after Kumagai and Oba) uses a static permittivity of 7.6 to 8.9 by axis. Of two sites it is on the one that is lowest at a charge of −3, by 0.03 eV in PBEsol. Its other charges were started only there, and on another site its levels may differ.", "Only the nearest neighbours are listed, so longer bonds may be left out.", "The remaining notes are on the crystal's structure and ground state.", "A crystal with this formula and space group has been made, but this one began from another, predicted structure, and needn't have the same arrangement of atoms.", "The gap in r²SCAN+rVV10 is typically 20 to 30% too narrow, by our tests."], "caution": "Some of these results are doubtful; see the notes after them.", "structure": {"cell": {"a": 6.68, "b": 11.725, "c": 6.656, "beta": 108.64}, "sites": [["Al", "4a", 0, 0.0847, 0], ["Al", "4a", 0.0314, 0.2525, 0.5026], ["Se", "4a", 0.1352, 0.4152, 0.3644], ["Se", "4a", 0.1457, 0.2542, 0.8877], ["Se", "4a", 0.1586, 0.0792, 0.3837]], "relaxed_in": "r²SCAN+rVV10", "starting_structure": "a calculated one from the Alexandria database"}, "values": {"host_band_gap_eV": 2.97, "stable_charges": [1, 0, -1, -2, -3], "transition_levels": [{"charges": "+1/0", "above_valence_band_eV": 0.13, "below_conduction_band_eV": 2.84}, {"charges": "0/-1", "above_valence_band_eV": 0.62, "below_conduction_band_eV": 2.35}, {"charges": "-1/-2", "above_valence_band_eV": 2.0, "below_conduction_band_eV": 0.97}, {"charges": "-2/-3", "above_valence_band_eV": 2.27, "below_conduction_band_eV": 0.7}]}, "ground_state": {"method": "r²SCAN+rVV10", "program": "our DFT code", "energy_above_hull_meV_per_atom": 5, "magnetic_order": "none"}, "notes_on_the_results": {"notes": ["VASP then ran HSE06 on five of the defect's structures and on the perfect cell, with the atoms held. Those are the states that were stable in r²SCAN or might become so, and the hybrid hasn't tested any other charge. The valence-band top is the perfect cell's highest level, moved by r²SCAN's step from its k-point to the true top, and the gap of 3.0 eV is HSE06's by our DFT code.", "As the Fermi level rises through the gap, the defect's charge goes from +1 to 0, then −1, then −2, then −3. (+1/0) lies 0.13 eV above the valence-band top and 2.84 eV below the conduction-band bottom. (0/−1) lies 0.62 eV above the valence-band top and 2.35 eV below the conduction-band bottom. (−1/−2) lies 2.00 eV above the valence-band top and 0.97 eV below the conduction-band bottom. (−2/−3) lies 2.27 eV above the valence-band top and 0.70 eV below the conduction-band bottom.", "Counting from the valence-band top, the study from r²SCAN+rVV10's energies, in the same gap, has (+1/−1) at 0.43 eV; (−1/−2) at 1.81 eV; (−2/−3) at 2.24 eV. Not all of that study's levels are settled.", "At a charge of −3, its 4 nearest Se (at first 2.31 to 2.44 Å away) move by up to 0.1 Å outwards and 0.1 Å inwards. At a charge of −2, with one unpaired electron and 66% of the atoms' spin on one Se, its 4 nearest Se (at first 2.31 to 2.44 Å away) move by up to 0.4 Å inwards. At a charge of −1, its 4 nearest Se (at first 2.31 to 2.44 Å away) move by up to 0.6 Å inwards, and two Se have formed a bond of 2.42 Å. At a charge of 0, with one unpaired electron and 48% of the atoms' spin on one Se, one Se atom nearby moves 1.1 Å towards the site, and then has 1 Se at 2.41 Å and 1 Al at 2.42 Å, while one other Se atom moves 0.6 Å towards the site. At a charge of +1, one Se atom nearby moves 1.8 Å towards the site, and then has 2 Se at 2.41 to 2.67 Å and 1 Al at 2.64 Å.", "At a charge of 0 a carrier has a wide orbital, which in so small a cell gains up to 0.11 eV too much by exchange with itself, so it may be bound that much less.", "At a charge of +1 at least one starting structure didn't settle, or rearranged the whole cell, and is left out. At a charge of −1 or above, the vacancy's holes can bond the anions around it in many ways. So further starting structures brought those anions together, or moved one towards the empty site. The most promising new structures, if any, were also relaxed in r²SCAN+rVV10, and count where it finds them clearly lower. A still lower one isn't ruled out.", "HSE06 often makes so wide a gap too narrow, by a few tenths of an eV or, in the widest, by over 2 eV, so levels may lie further from one edge or both than is given, and one just inside the true gap may be missed.", "The remaining notes are on the crystal's structure and ground state.", "The crystal lies 5 meV per atom above another structure of this formula, one built by analogy with a form of GaCrSe₃, in space group Pnma."], "on_the_method": {"known_error": "This sort of defect wasn't checked systematically, but donors' levels deeper than 0.1 eV were 0.3 eV from measured ones on average, and anion vacancies' 0.5 eV."}}, "run_times": {"this_property": ["Our DFT code, r²SCAN single point, 2 runs (10 atoms): 12 s (36 k-points) and 28 s (180 k-points) on 4 vCPUs (AMD EPYC).", "Our DFT code, r²SCAN single point with band energies (10 atoms, 36 k-points, bands at 97 k-points): 10 s on 16 vCPUs (AMD EPYC).", "Our DFT code, r²SCAN single point with band energies, 2 runs (10 atoms): 12 s (36 k-points, bands at 11 k-points) and 21 s (80 k-points, bands at 4 k-points) on 4 vCPUs.", "Our DFT code, HSE06 single point (10 atoms, 36 k-points): 47 s on 16 vCPUs (Intel Xeon).", "Our DFT code, r²SCAN DFPT Γ-point phonons, permittivity and Born charges with their ground state (10 atoms, 4×4×4 k-mesh, further k-points of its own for the field's response): 72 s on 16 vCPUs (Intel Xeon).", "pydefect, finite-size charge corrections, 44 runs: 2 to 4 s each on 4 vCPUs, summing to 1.7 min.", "Its runs, timed or not, include those on the perfect crystal, and the semilocal search for the defect's structures."]}}